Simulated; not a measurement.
{"series": "Core levels after adsorption of AlMe2Cl on hydroxylated SiO₂", "what_changes": "its form and face", "about": "These values are gathered from the members' own records, and the series may have further members that aren't given here. A pair of members is compared in the methods that have both. The methods disagree on it if two put it in opposite orders, each by more than any stated margin, and it's otherwise too close to tell if one is within that margin. Signs are counted likewise. A percentage is null where the mean size is within the margin. Agreement between methods doesn't show that they're right.", "quantities": [{"quantity": "Al 2p3/2 binding energy from the clean face's vacuum level, in eV", "methods_and_checks": ["Plane-wave PAW DFT in VASP 6.6.1, as the difference of total energies with and without a core hole, corrected on a surface for the hole's periodic images. Each functional takes the same structure, which r²SCAN+rVV10 in our DFT code relaxed, mostly from a learned potential's proposal. Each element's binding energies are tied to one measured line, so the functionals' agreement on their size shows little, and it's their changes between members that test them. The runs have a frozen core, and on our test molecules r²SCAN's 2p shifts of Al, Si, P and S were on average 6 to 7% larger than all-electron PySCF's, by up to 0.6 eV, and some metals' were off by as large a share or more. A small shift whose initial- and final-state parts nearly cancel can be off by a larger one. A member with unlike atoms of an element gives the sort that its note names. Unless the quantity names an element, that atom can be of another element from one member to the next, as the one that binds comes first. Outside metals each face has its own zero, its vacuum level, so a change of binding energy between faces includes that of their potentials, and spectra wouldn't show it as it stands. Members can differ in their site and coverage, and their own records have the known errors."], "members": [{"member": "α-quartz SiO₂(0001) with 9.7 geminal silanols per nm²", "note": "2p3/2 of Al in AlMe2Cl, bonded to 2 C and Cl, and to O of the surface; its sort is unchecked against measurements", "r²SCAN": 78.9, "HSE06": 78.85, "PBEsol": 78.76}, {"member": "α-quartz SiO₂(10-10) with 7.6 vicinal silanols per nm²", "note": "2p3/2 of Al in AlMe2Cl, bonded to 2 C and Cl, and to O of the surface; its sort is unchecked against measurements", "r²SCAN": 79.05, "HSE06": 79.0, "PBEsol": 78.91}, {"member": "α-cristobalite SiO₂(101) with 4.9 single silanols per nm²", "note": "2p3/2 of Al in AlMe2Cl, bonded to 2 C and Cl, and to O of the surface; its sort is unchecked against measurements", "r²SCAN": 79.24, "HSE06": 79.2, "PBEsol": 79.12}, {"member": "amorphous SiO₂ with 4.1 OH per nm²", "note": "2p3/2 of Al in AlMe2Cl, bonded to 2 C and Cl, and to O of the surface; its sort is unchecked against measurements", "r²SCAN": 78.85, "HSE06": 78.81, "PBEsol": 78.72}], "agreement": {"margin": 0.1, "all methods": {"on_each_member's_sign": {"agree": 4, "disagree": 0}, "on_each_pair's_order": {"agree": 5, "disagree": 0, "too_close_to_tell": 1}}, "HSE06 against r²SCAN": {"on_each_member's_sign": {"agree": 4, "disagree": 0}, "on_each_pair's_order": {"agree": 5, "disagree": 0, "too_close_to_tell": 1}, "mean_difference": -0.045, "mean_absolute_difference_as_percent_of_the_mean_size": 0.1, "mean_absolute_difference_in_changes_between_members_as_percent_of_their_mean_size": 3.0}, "PBEsol against r²SCAN": {"on_each_member's_sign": {"agree": 4, "disagree": 0}, "on_each_pair's_order": {"agree": 5, "disagree": 0, "too_close_to_tell": 1}, "mean_difference": -0.132, "mean_absolute_difference_as_percent_of_the_mean_size": 0.2, "mean_absolute_difference_in_changes_between_members_as_percent_of_their_mean_size": 5.3}}}, {"quantity": "shift from free AlMe2Cl's Al bonded to 2 C and Cl, in eV", "methods_and_checks": ["Plane-wave PAW DFT in VASP 6.6.1, as the difference of total energies with and without a core hole, corrected on a surface for the hole's periodic images. Each functional takes the same structure, which r²SCAN+rVV10 in our DFT code relaxed, mostly from a learned potential's proposal. Each element's binding energies are tied to one measured line, so the functionals' agreement on their size shows little, and it's their changes between members that test them. The runs have a frozen core, and on our test molecules r²SCAN's 2p shifts of Al, Si, P and S were on average 6 to 7% larger than all-electron PySCF's, by up to 0.6 eV, and some metals' were off by as large a share or more. A small shift whose initial- and final-state parts nearly cancel can be off by a larger one. A member with unlike atoms of an element gives the sort that its note names. Unless the quantity names an element, that atom can be of another element from one member to the next, as the one that binds comes first. Outside metals each face has its own zero, its vacuum level, so a change of binding energy between faces includes that of their potentials, and spectra wouldn't show it as it stands. Members can differ in their site and coverage, and their own records have the known errors."], "members": [{"member": "α-quartz SiO₂(0001) with 9.7 geminal silanols per nm²", "note": "2p3/2 of Al in AlMe2Cl, bonded to 2 C and Cl, and to O of the surface; counted from free AlMe2Cl's Al bonded to 2 C and Cl; its sort is unchecked against measurements", "r²SCAN": -1.55, "HSE06": -1.58, "PBEsol": -1.61}, {"member": "α-quartz SiO₂(10-10) with 7.6 vicinal silanols per nm²", "note": "2p3/2 of Al in AlMe2Cl, bonded to 2 C and Cl, and to O of the surface; counted from free AlMe2Cl's Al bonded to 2 C and Cl; its sort is unchecked against measurements", "r²SCAN": -1.4, "HSE06": -1.43, "PBEsol": -1.45}, {"member": "α-cristobalite SiO₂(101) with 4.9 single silanols per nm²", "note": "2p3/2 of Al in AlMe2Cl, bonded to 2 C and Cl, and to O of the surface; counted from free AlMe2Cl's Al bonded to 2 C and Cl; its sort is unchecked against measurements", "r²SCAN": -1.21, "HSE06": -1.24, "PBEsol": -1.25}, {"member": "amorphous SiO₂ with 4.1 OH per nm²", "note": "2p3/2 of Al in AlMe2Cl, bonded to 2 C and Cl, and to O of the surface; counted from free AlMe2Cl's Al bonded to 2 C and Cl; its sort is unchecked against measurements", "r²SCAN": -1.6, "HSE06": -1.62, "PBEsol": -1.65}], "agreement": {"margin": 0.1, "all methods": {"on_each_member's_sign": {"agree": 4, "disagree": 0}, "on_each_pair's_order": {"agree": 5, "disagree": 0, "too_close_to_tell": 1}}, "HSE06 against r²SCAN": {"on_each_member's_sign": {"agree": 4, "disagree": 0}, "on_each_pair's_order": {"agree": 5, "disagree": 0, "too_close_to_tell": 1}, "mean_difference": -0.0275, "mean_absolute_difference_as_percent_of_the_mean_size": 1.9, "mean_absolute_difference_in_changes_between_members_as_percent_of_their_mean_size": 2.3}, "PBEsol against r²SCAN": {"on_each_member's_sign": {"agree": 4, "disagree": 0}, "on_each_pair's_order": {"agree": 5, "disagree": 0, "too_close_to_tell": 1}, "mean_difference": -0.05, "mean_absolute_difference_as_percent_of_the_mean_size": 3.5, "mean_absolute_difference_in_changes_between_members_as_percent_of_their_mean_size": 4.5}}}, {"quantity": "Cl 2p3/2 binding energy from the clean face's vacuum level, in eV", "methods_and_checks": ["Plane-wave PAW DFT in VASP 6.6.1, as the difference of total energies with and without a core hole, corrected on a surface for the hole's periodic images. Each functional takes the same structure, which r²SCAN+rVV10 in our DFT code relaxed, mostly from a learned potential's proposal. Each element's binding energies are tied to one measured line, so the functionals' agreement on their size shows little, and it's their changes between members that test them. The runs have a frozen core, and on our test molecules r²SCAN's 2p shifts of Al, Si, P and S were on average 6 to 7% larger than all-electron PySCF's, by up to 0.6 eV, and some metals' were off by as large a share or more. A small shift whose initial- and final-state parts nearly cancel can be off by a larger one. A member with unlike atoms of an element gives the sort that its note names. Unless the quantity names an element, that atom can be of another element from one member to the next, as the one that binds comes first. Outside metals each face has its own zero, its vacuum level, so a change of binding energy between faces includes that of their potentials, and spectra wouldn't show it as it stands. Members can differ in their site and coverage, and their own records have the known errors."], "members": [{"member": "α-quartz SiO₂(0001) with 9.7 geminal silanols per nm²", "note": "2p3/2 of Cl in AlMe2Cl, bonded to Al; its sort is unchecked against measurements", "r²SCAN": 204.26, "HSE06": 204.22, "PBEsol": 204.26}, {"member": "α-quartz SiO₂(10-10) with 7.6 vicinal silanols per nm²", "note": "2p3/2 of Cl in AlMe2Cl, bonded to Al; its sort is unchecked against measurements", "r²SCAN": 204.4, "HSE06": 204.37, "PBEsol": 204.4}, {"member": "α-cristobalite SiO₂(101) with 4.9 single silanols per nm²", "note": "2p3/2 of Cl in AlMe2Cl, bonded to Al; its sort is unchecked against measurements", "r²SCAN": 204.63, "HSE06": 204.6, "PBEsol": 204.65}, {"member": "amorphous SiO₂ with 4.1 OH per nm²", "note": "2p3/2 of Cl in AlMe2Cl, bonded to Al; its sort is unchecked against measurements", "r²SCAN": 204.29, "HSE06": 204.26, "PBEsol": 204.29}], "agreement": {"margin": 0.1, "all methods": {"on_each_member's_sign": {"agree": 4, "disagree": 0}, "on_each_pair's_order": {"agree": 5, "disagree": 0, "too_close_to_tell": 1}}, "HSE06 against r²SCAN": {"on_each_member's_sign": {"agree": 4, "disagree": 0}, "on_each_pair's_order": {"agree": 5, "disagree": 0, "too_close_to_tell": 1}, "mean_difference": -0.0325, "mean_absolute_difference_as_percent_of_the_mean_size": 0.0, "mean_absolute_difference_in_changes_between_members_as_percent_of_their_mean_size": 2.5}, "PBEsol against r²SCAN": {"on_each_member's_sign": {"agree": 4, "disagree": 0}, "on_each_pair's_order": {"agree": 5, "disagree": 0, "too_close_to_tell": 1}, "mean_difference": 0.005, "mean_absolute_difference_as_percent_of_the_mean_size": 0.0, "mean_absolute_difference_in_changes_between_members_as_percent_of_their_mean_size": 4.9}}}, {"quantity": "shift from free AlMe2Cl's Cl bonded to Al, in eV", "methods_and_checks": ["Plane-wave PAW DFT in VASP 6.6.1, as the difference of total energies with and without a core hole, corrected on a surface for the hole's periodic images. Each functional takes the same structure, which r²SCAN+rVV10 in our DFT code relaxed, mostly from a learned potential's proposal. Each element's binding energies are tied to one measured line, so the functionals' agreement on their size shows little, and it's their changes between members that test them. The runs have a frozen core, and on our test molecules r²SCAN's 2p shifts of Al, Si, P and S were on average 6 to 7% larger than all-electron PySCF's, by up to 0.6 eV, and some metals' were off by as large a share or more. A small shift whose initial- and final-state parts nearly cancel can be off by a larger one. A member with unlike atoms of an element gives the sort that its note names. Unless the quantity names an element, that atom can be of another element from one member to the next, as the one that binds comes first. Outside metals each face has its own zero, its vacuum level, so a change of binding energy between faces includes that of their potentials, and spectra wouldn't show it as it stands. Members can differ in their site and coverage, and their own records have the known errors."], "members": [{"member": "α-quartz SiO₂(0001) with 9.7 geminal silanols per nm²", "note": "2p3/2 of Cl in AlMe2Cl, bonded to Al; counted from free AlMe2Cl's Cl bonded to Al; its sort is unchecked against measurements", "r²SCAN": -1.09, "HSE06": -1.1, "PBEsol": -1.11}, {"member": "α-quartz SiO₂(10-10) with 7.6 vicinal silanols per nm²", "note": "2p3/2 of Cl in AlMe2Cl, bonded to Al; counted from free AlMe2Cl's Cl bonded to Al; its sort is unchecked against measurements", "r²SCAN": -0.95, "HSE06": -0.96, "PBEsol": -0.96}, {"member": "α-cristobalite SiO₂(101) with 4.9 single silanols per nm²", "note": "2p3/2 of Cl in AlMe2Cl, bonded to Al; counted from free AlMe2Cl's Cl bonded to Al; its sort is unchecked against measurements", "r²SCAN": -0.72, "HSE06": -0.73, "PBEsol": -0.71}, {"member": "amorphous SiO₂ with 4.1 OH per nm²", "note": "2p3/2 of Cl in AlMe2Cl, bonded to Al; counted from free AlMe2Cl's Cl bonded to Al; its sort is unchecked against measurements", "r²SCAN": -1.06, "HSE06": -1.07, "PBEsol": -1.07}], "agreement": {"margin": 0.1, "all methods": {"on_each_member's_sign": {"agree": 4, "disagree": 0}, "on_each_pair's_order": {"agree": 5, "disagree": 0, "too_close_to_tell": 1}}, "HSE06 against r²SCAN": {"on_each_member's_sign": {"agree": 4, "disagree": 0}, "on_each_pair's_order": {"agree": 5, "disagree": 0, "too_close_to_tell": 1}, "mean_difference": -0.01, "mean_absolute_difference_as_percent_of_the_mean_size": 1.0, "mean_absolute_difference_in_changes_between_members_as_percent_of_their_mean_size": 0.0}, "PBEsol against r²SCAN": {"on_each_member's_sign": {"agree": 4, "disagree": 0}, "on_each_pair's_order": {"agree": 5, "disagree": 0, "too_close_to_tell": 1}, "mean_difference": -0.0075, "mean_absolute_difference_as_percent_of_the_mean_size": 1.3, "mean_absolute_difference_in_changes_between_members_as_percent_of_their_mean_size": 7.4}}}, {"quantity": "C 1s binding energy from the clean face's vacuum level, in eV", "methods_and_checks": ["Plane-wave PAW DFT in VASP 6.6.1, as the difference of total energies with and without a core hole, corrected on a surface for the hole's periodic images. Each functional takes the same structure, which r²SCAN+rVV10 in our DFT code relaxed, mostly from a learned potential's proposal. Each element's binding energies are tied to one measured line, so the functionals' agreement on their size shows little, and it's their changes between members that test them. The runs have a frozen core, and on our test molecules r²SCAN's 2p shifts of Al, Si, P and S were on average 6 to 7% larger than all-electron PySCF's, by up to 0.6 eV, and some metals' were off by as large a share or more. A small shift whose initial- and final-state parts nearly cancel can be off by a larger one. A member with unlike atoms of an element gives the sort that its note names. Unless the quantity names an element, that atom can be of another element from one member to the next, as the one that binds comes first. Outside metals each face has its own zero, its vacuum level, so a change of binding energy between faces includes that of their potentials, and spectra wouldn't show it as it stands. Members can differ in their site and coverage, and their own records have the known errors."], "members": [{"member": "α-quartz SiO₂(0001) with 9.7 geminal silanols per nm²", "note": "1s of C in AlMe2Cl, bonded to 3 H and Al; its sort is unchecked against measurements", "r²SCAN": 288.53, "HSE06": 288.56, "PBEsol": 288.6}, {"member": "α-quartz SiO₂(10-10) with 7.6 vicinal silanols per nm²", "note": "1s of C in AlMe2Cl, bonded to 3 H and Al; the mean of 1 at 288.61 and 1 at 288.94 in r²SCAN; its sort is unchecked against measurements", "r²SCAN": 288.78, "HSE06": 288.81, "PBEsol": 288.85}, {"member": "α-cristobalite SiO₂(101) with 4.9 single silanols per nm²", "note": "1s of C in AlMe2Cl, bonded to 3 H and Al; the mean of 1 at 288.76 and 1 at 289.00 in r²SCAN; its sort is unchecked against measurements", "r²SCAN": 288.88, "HSE06": 288.92, "PBEsol": 288.97}, {"member": "amorphous SiO₂ with 4.1 OH per nm²", "note": "1s of C in AlMe2Cl, bonded to 3 H and Al; its sort is unchecked against measurements", "r²SCAN": 288.5, "HSE06": 288.54, "PBEsol": 288.59}], "agreement": {"margin": 0.1, "all methods": {"on_each_member's_sign": {"agree": 4, "disagree": 0}, "on_each_pair's_order": {"agree": 4, "disagree": 0, "too_close_to_tell": 2}}, "HSE06 against r²SCAN": {"on_each_member's_sign": {"agree": 4, "disagree": 0}, "on_each_pair's_order": {"agree": 4, "disagree": 0, "too_close_to_tell": 2}, "mean_difference": 0.035, "mean_absolute_difference_as_percent_of_the_mean_size": 0.0, "mean_absolute_difference_in_changes_between_members_as_percent_of_their_mean_size": 2.9}, "PBEsol against r²SCAN": {"on_each_member's_sign": {"agree": 4, "disagree": 0}, "on_each_pair's_order": {"agree": 4, "disagree": 0, "too_close_to_tell": 2}, "mean_difference": 0.08, "mean_absolute_difference_as_percent_of_the_mean_size": 0.0, "mean_absolute_difference_in_changes_between_members_as_percent_of_their_mean_size": 5.8}}}, {"quantity": "shift from free AlMe2Cl's C bonded to 3 H and Al, in eV", "methods_and_checks": ["Plane-wave PAW DFT in VASP 6.6.1, as the difference of total energies with and without a core hole, corrected on a surface for the hole's periodic images. Each functional takes the same structure, which r²SCAN+rVV10 in our DFT code relaxed, mostly from a learned potential's proposal. Each element's binding energies are tied to one measured line, so the functionals' agreement on their size shows little, and it's their changes between members that test them. The runs have a frozen core, and on our test molecules r²SCAN's 2p shifts of Al, Si, P and S were on average 6 to 7% larger than all-electron PySCF's, by up to 0.6 eV, and some metals' were off by as large a share or more. A small shift whose initial- and final-state parts nearly cancel can be off by a larger one. A member with unlike atoms of an element gives the sort that its note names. Unless the quantity names an element, that atom can be of another element from one member to the next, as the one that binds comes first. Outside metals each face has its own zero, its vacuum level, so a change of binding energy between faces includes that of their potentials, and spectra wouldn't show it as it stands. Members can differ in their site and coverage, and their own records have the known errors."], "members": [{"member": "α-quartz SiO₂(0001) with 9.7 geminal silanols per nm²", "note": "1s of C in AlMe2Cl, bonded to 3 H and Al; counted from free AlMe2Cl's C bonded to 3 H and Al; its sort is unchecked against measurements", "r²SCAN": -1.38, "HSE06": -1.38, "PBEsol": -1.39}, {"member": "α-quartz SiO₂(10-10) with 7.6 vicinal silanols per nm²", "note": "1s of C in AlMe2Cl, bonded to 3 H and Al; the mean of 1 at -1.30 and 1 at -0.96 in r²SCAN; counted from free AlMe2Cl's C bonded to 3 H and Al; its sort is unchecked against measurements", "r²SCAN": -1.13, "HSE06": -1.13, "PBEsol": -1.15}, {"member": "α-cristobalite SiO₂(101) with 4.9 single silanols per nm²", "note": "1s of C in AlMe2Cl, bonded to 3 H and Al; the mean of 1 at -1.14 and 1 at -0.91 in r²SCAN; counted from free AlMe2Cl's C bonded to 3 H and Al; its sort is unchecked against measurements", "r²SCAN": -1.02, "HSE06": -1.03, "PBEsol": -1.03}, {"member": "amorphous SiO₂ with 4.1 OH per nm²", "note": "1s of C in AlMe2Cl, bonded to 3 H and Al; counted from free AlMe2Cl's C bonded to 3 H and Al; its sort is unchecked against measurements", "r²SCAN": -1.4, "HSE06": -1.4, "PBEsol": -1.4}], "agreement": {"margin": 0.1, "all methods": {"on_each_member's_sign": {"agree": 4, "disagree": 0}, "on_each_pair's_order": {"agree": 4, "disagree": 0, "too_close_to_tell": 2}}, "HSE06 against r²SCAN": {"on_each_member's_sign": {"agree": 4, "disagree": 0}, "on_each_pair's_order": {"agree": 4, "disagree": 0, "too_close_to_tell": 2}, "mean_difference": -0.0025, "mean_absolute_difference_as_percent_of_the_mean_size": 0.2, "mean_absolute_difference_in_changes_between_members_as_percent_of_their_mean_size": 2.2}, "PBEsol against r²SCAN": {"on_each_member's_sign": {"agree": 4, "disagree": 0}, "on_each_pair's_order": {"agree": 5, "disagree": 0, "too_close_to_tell": 1}, "mean_difference": -0.01, "mean_absolute_difference_as_percent_of_the_mean_size": 0.8, "mean_absolute_difference_in_changes_between_members_as_percent_of_their_mean_size": 4.3}}}, {"quantity": "shift from the substrate's own line, of a surface atom that the species has changed, in eV", "methods_and_checks": ["Plane-wave PAW DFT in VASP 6.6.1, as the difference of total energies with and without a core hole, corrected on a surface for the hole's periodic images. Each functional takes the same structure, which r²SCAN+rVV10 in our DFT code relaxed, mostly from a learned potential's proposal. Each element's binding energies are tied to one measured line, so the functionals' agreement on their size shows little, and it's their changes between members that test them. The runs have a frozen core, and on our test molecules r²SCAN's 2p shifts of Al, Si, P and S were on average 6 to 7% larger than all-electron PySCF's, by up to 0.6 eV, and some metals' were off by as large a share or more. A small shift whose initial- and final-state parts nearly cancel can be off by a larger one. A member with unlike atoms of an element gives the sort that its note names. Unless the quantity names an element, that atom can be of another element from one member to the next, as the one that binds comes first. Outside metals each face has its own zero, its vacuum level, so a change of binding energy between faces includes that of their potentials, and spectra wouldn't show it as it stands. Members can differ in their site and coverage, and their own records have the known errors."], "members": [{"member": "α-quartz SiO₂(0001) with 9.7 geminal silanols per nm²", "note": "1s of surface O bonded to H and Si, and to Al of the species; its sort is unchecked against measurements", "r²SCAN": 0.97, "HSE06": 0.96, "PBEsol": 0.89}, {"member": "α-quartz SiO₂(10-10) with 7.6 vicinal silanols per nm²", "note": "1s of surface O bonded to H and Si, and to Al of the species; its sort is unchecked against measurements", "r²SCAN": 1.0, "HSE06": 1.01, "PBEsol": 0.94}, {"member": "α-cristobalite SiO₂(101) with 4.9 single silanols per nm²", "note": "1s of surface O bonded to H and Si, and to Al of the species; its sort is unchecked against measurements", "r²SCAN": 1.65, "HSE06": 1.65, "PBEsol": 1.56}, {"member": "amorphous SiO₂ with 4.1 OH per nm²", "note": "1s of surface O bonded to H and Si, and to Al of the species; its sort is unchecked against measurements", "r²SCAN": 0.77, "HSE06": 0.79, "PBEsol": 0.74}], "agreement": {"margin": 0.1, "all methods": {"on_each_member's_sign": {"agree": 4, "disagree": 0}, "on_each_pair's_order": {"agree": 5, "disagree": 0, "too_close_to_tell": 1}}, "HSE06 against r²SCAN": {"on_each_member's_sign": {"agree": 4, "disagree": 0}, "on_each_pair's_order": {"agree": 5, "disagree": 0, "too_close_to_tell": 1}, "mean_difference": 0.005, "mean_absolute_difference_as_percent_of_the_mean_size": 0.9, "mean_absolute_difference_in_changes_between_members_as_percent_of_their_mean_size": 3.7}, "PBEsol against r²SCAN": {"on_each_member's_sign": {"agree": 4, "disagree": 0}, "on_each_pair's_order": {"agree": 5, "disagree": 0, "too_close_to_tell": 1}, "mean_difference": -0.065, "mean_absolute_difference_as_percent_of_the_mean_size": 5.9, "mean_absolute_difference_in_changes_between_members_as_percent_of_their_mean_size": 7.5}}}]}